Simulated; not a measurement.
{"formula": "SmB2C2", "space_group": "P4/mbm", "property": "phonon-limited electrical resistivity", "method": {"name": "Harmonic phonons and their coupling to the electrons by linear response in r²SCAN, without spin–orbit coupling, and then the Boltzmann equation, whose result our own script scales to the converged plasma energy", "program": "our DFT code", "known_error": "In our tests it gave 0.35 to 1.6 times the measured resistivities of 37 compounds, and typically 0.85 times, but no crystal in those tests has 4f moments."}, "notes": ["The mesh of phonons stands for a supercell 11 Å wide. The electrons' smearing of 0.4 eV, with which the phonons were calculated, can hide a weak charge-density wave. For the sums over the Fermi surface, the phonons and their coupling were interpolated onto a much denser mesh.", "The resistivity that is given without an axis is the inverse of the conductivity's mean over directions, the mean free path is a mean too, and the plasma energy a root mean square.", "The 4f moments of Sm, which would scatter the carriers too, are left out.", "In our tests on 20 superconductors, λ in r²SCAN was typically 1.5 times the value inferred from experiment.", "The remaining notes are on the crystal's structure and ground state.", "Sm is calculated as trivalent, with its 4f electrons held in the core, so their moment and levels are left out. Its PAW file is pslibrary's, regenerated with an added f projector that was set by agreement with VASP."], "caution": "Some of these results are doubtful; see the notes after them.", "values": {"resistivity_300K_microohm_cm": 16, "resistivity_by_axis_300K_microohm_cm": {"a": 16, "c": 17}, "resistivity_rise_300K_percent_per_K": 0.48, "resistivity_77K_microohm_cm": 1.4, "resistivity_of_8nm_wire_along_best_of_three_axes_300K_microohm_cm": 35, "current_weighted_mean_free_path_300K_nm": 10, "drude_lifetime_300K_fs": 11, "electronic_thermal_conductivity_by_wiedemann_franz_300K_W_per_m_K": 46, "plasma_energy_eV": 5.2, "plasma_energy_by_axis_eV": {"a": 5.2, "c": 5.1}, "root_mean_square_fermi_speed_1e6_m_per_s": 0.78, "states_of_both_spins_at_fermi_level_per_eV_per_atom": 0.18, "electron_phonon_coupling_lambda": 0.46, "transport_electron_phonon_coupling": 0.5, "phonon_energy_below_which_half_of_the_transport_coupling_lies_meV": 36, "phonon_energy_below_which_half_of_the_resistivity_at_77K_lies_meV": 15}, "structure": {"cell": {"a": 5.364, "c": 3.72}, "sites": [["Sm", "2a", 0, 0, 0], ["B", "4h", 0.1373, 0.6373, 0.5], ["C", "4h", 0.3387, 0.8387, 0.5]], "relaxed_in": "r²SCAN", "starting_structure": "a calculated one from the Materials Project"}, "ground_state": {"method": "r²SCAN", "program": "our DFT code", "energy_above_hull_meV_per_atom": 0, "magnetic_order_without_4f_moments": "none"}, "notes_on_the_results": {"notes": ["In μΩ cm, the resistivity is 1207 times the transport coupling, λ_tr, over the square of the plasma energy in eV, times 0.75 for how fully 300 K excites the phonons, and times 0.96 for the rest: the current favours the states that scatter least, and the bands change within kT of the Fermi level. The rise with temperature and the value at 77 K are by Ziman's formula, which at 77 K lay 10 to 80% above the full Boltzmann equation in our tests.", "The wire is a square one along c, the best of three directions at right angles, whose walls scatter every electron diffusely. Wires in other directions may differ: in our two tests on cubic metals, they gave up to 7% more in NiAl, and about twice as much in ReO₃.", "The mean free path isn't scaled to the converged plasma energy, and its convergence with the mesh for the Fermi surface wasn't checked. With an eighth of the points on the mesh for the Fermi surface, the resistivity comes out within 1%, and the wire's differs by under 1%. The full mesh's density of states is within 3% of the converged one. The phonons' own mesh wasn't refined. The phonons were calculated directly at none of the wavevectors that would double the primitive cell, so an instability there could be missed.", "Sm can be divalent in a compound, or of mixed valence as in the Kondo insulator SmB₆, and the real crystal may then be a poor metal or none."]}, "run_times": {"this_property": ["Our DFT code, r²SCAN single point, 2 runs (10 atoms): 8 s (90 k-points) and 12 s (800 k-points) on 4 vCPUs (AMD EPYC).", "Our DFT code, r²SCAN relaxation (10 atoms, 350 k-points, 3 steps): 13 s on 4 vCPUs (AMD EPYC).", "Our DFT code, r²SCAN DFPT electron–phonon coupling with its ground state, Boltzmann resistivity and Eliashberg equations (10 atoms, 9×9×9 k-mesh, 3×3×3 q-mesh, 22×22×22 fine k- and q-mesh): 10 min on 60 vCPUs (Intel Xeon).", "Together these used 10 vCPU-hours."]}}